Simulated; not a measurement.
{"formula": "Ca3CdN", "space_group": "Pm-3m", "property": "Bader charges", "method": {"name": "r²SCAN, with Bader's analysis of the density", "program": "our DFT code", "known_error": "In our tests on over 100 crystals, our DFT code's and VASP's mean charges of an element differed by 0.01 e in the median, and by about 0.3 e at most, in perchlorates, where our DFT code's match a calculation with all the electrons."}, "notes": ["A Bader charge is not an oxidation state: in a salt it's usually smaller, and in an alloy it also counts how the atoms share the space.", "Our own script averages the atoms' charges, and gives any maximum of the density on a bond between two like atoms of a non-metal or metalloid to those atoms.", "The remaining notes are on the crystal's structure and ground state.", "r²SCAN can choose the wrong magnetic order, or give one to a crystal that really has none."], "caution": "The crystal's structure or ground state is in some doubt; see the notes after the results.", "structure": {"cell": {"a": 4.923}, "sites": [["Ca", "3c", 0, 0.5, 0.5], ["Cd", "1a", 0, 0, 0], ["N", "1b", 0.5, 0.5, 0.5]], "relaxed_in": "r²SCAN", "starting_structure": "a calculated one from the Alexandria database"}, "values": {"mean_charges_e": {"Ca": 1.34, "Cd": -1.94, "N": -2.09}, "mean_basin_volumes_Å3": {"Ca": 15.3, "Cd": 51.8, "N": 21.5}}, "ground_state": {"method": "r²SCAN", "program": "our DFT code", "energy_above_hull_meV_per_atom": 7, "magnetic_order": "antiferromagnetic"}, "notes_on_the_results": {"notes": ["The remaining notes are on the crystal's structure and ground state.", "In r²SCAN, a gap as narrow as this crystal's is often half the real one, or less."]}, "run_times": {"this_property": ["Our DFT code, r²SCAN single point with Bader charges (10 atoms, 6×6×6 k-mesh, spin-polarised): 15 s on 4 vCPUs (AMD EPYC)."]}}